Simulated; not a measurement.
{"formula": "Sc2CuAuC", "space_group": "P4/mmm", "property": "plasma frequency and Fermi velocity", "method": {"name": "r²SCAN", "program": "The DFT code and BoltzTraP2 26.3.1", "known_error": "In our tests on 28 metals, its plasma frequencies missed the measured ones by 13% in the median and were mostly too high, most of all in the magnets Fe and FeSn, at 1.7 and 2.6 times the measured."}, "notes": ["BoltzTraP2 interpolated the bands from 237 irreducible k-points. The sums over the Fermi surface are at 300 K, without spin–orbit coupling. The plasma frequency is Drude's, unscreened. All electrons are taken to have one mean free path λ, which isn't calculated. Correlations that make electrons heavier are left out."], "structure": {"cell": {"a": 4.531, "c": 3.819}, "sites": [["Sc", "2e", 0, 0.5, 0.5], ["Cu", "1a", 0, 0, 0], ["Au", "1c", 0.5, 0.5, 0], ["C", "1b", 0, 0, 0.5]], "relaxed_in": "r²SCAN", "starting_structure": "a calculated one from the Alexandria database"}, "values": {"plasma_frequency_eV": 5.04, "rms_fermi_velocity_1e5_m_per_s": 5.45, "resistivity_times_mean_free_path_1e-16_ohm_m2": 11.0, "lowest_plasma_frequency_eV": 4.85, "highest_plasma_frequency_eV": 5.4, "resistivity_times_mean_free_path_along_best_axis_1e-16_ohm_m2": 9.88, "resistivity_times_mean_free_path_along_worst_axis_1e-16_ohm_m2": 11.7}, "ground_state": {"method": "r²SCAN", "program": "dft", "energy_above_hull_meV_per_atom": 82, "magnetic_order": "none"}, "notes_on_the_results": {"notes": ["The plasma frequency is 4.85 eV in the ab plane and 5.40 along c, with a root mean square of 5.04. On their own k-mesh, these sums have 0.51 states per eV and atom at the Fermi level.", "The resistivity times λ is 11.7 × 10⁻¹⁶ Ω m² in the ab plane and 9.88 along c, with a harmonic mean of 11.0."]}, "run_times": {"this_property": ["r²SCAN single point with band energies, 3 runs (5 atoms, 504 k-points): from 14 s (bands at 100 k-points) to 24 s (bands at 320 k-points) on 4 vCPUs (Intel Xeon), summing to 56 s.", "BoltzTraP2, band interpolation and Boltzmann transport, 2 runs (5 atoms): 6 s (3 bands, 100 irreducible k-points) and 7 s (4 bands, 237 irreducible k-points) on 4 vCPUs (Intel Xeon).", "Together these used 4.6 vCPU-minutes."]}}